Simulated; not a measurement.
{"material": "amorphous Zn₆₁In₃₉ oxide", "family": "amorphous oxide semiconductors", "design": {"base": "Zn", "second": "In", "second_percent": 39, "third": null, "third_percent": 0, "fourth": null, "fourth_percent": 0}, "nominal_atomic_percent": {"In": 17.77, "O": 54.44, "Zn": 27.79}, "method": "One cell of this glass, which learned potentials quenched from the melt and DFT then relaxed. One cell's values scatter about the glass's. Springs kept the hot anions from pairing. So fast a quench leaves more disorder than a real glass has, and the composition may really crystallise or unmix. VASP then calculated the cells in r²SCAN+rVV10 at one k-point, without spin. A cell counts as relaxed if no force is over 0.15 eV/Å. A learned potential proposes how the ions follow a strain or a field, and directions in which it slides are pinned. That can leave one cell's modulus a fifth too high. The moduli are Voigt's averages, an upper bound. Neighbours are counted within 1.32 times the cation's usual distance to its three nearest anions, and their means are over the cations. The mean bond length averages each kind of bond's median. The formation energy is from the elements' crystals and molecules, whose runs had their own cutoff and k-meshes, with no correction. The electrons' responses are plain r²SCAN's. The spectrum is of independent electrons on a finer mesh, with the empty bands raised by HSE06's shift. Tauc's line is fitted where α is 30,000 to 200,000 per cm, and no gap is given where it ends well below the cells' lowest transitions. The index is at 633 nm, from ε∞ in a finite field, with that spectrum's dispersion.", "check_against_measurements": {"summary": "Against measurements on dense films and bulk glasses of oxides and oxynitrides, this method's mean error, and its root-mean-square error in a change, were: density 1% low and 5% (45 cases); Young's modulus 18% low and 21% (29 cases); index 1% high and 3% (34 cases); dielectric constant κ 3% low and 37% (76 cases); Tauc gap 13% low and 23% (31 cases, and 1 with no value). Over amorphous materials of all sorts, they were 1% high and 2% for 50 bond lengths, and 1% high and 13% for 53 coordination numbers. No formation energy or thermal conductivity was compared.", "properties": {"density": {"bar": "met", "least_change_taken_as_resolved": "12%"}, "Young's modulus": {"bar": "missed, with an error in a change of 21% (23% among films), against a bar of 11% and 64% for predicting no change", "least_change_taken_as_resolved": "26%"}, "refractive index": {"bar": "missed, with an error in a change of 4.1% among films, against a bar of 3.5% and 19% for predicting no change", "least_change_taken_as_resolved": "7%"}, "dielectric constant κ": {"bar": "missed, with an error in a change of 37% (45% among films), against a bar of 15% and 90% for predicting no change", "least_change_taken_as_resolved": "57%"}, "mean bond length": {"bar": "missed, with an error in a change of 2.7% among films, against a bar of 2% and 22% for predicting no change", "least_change_taken_as_resolved": "4%"}, "mean coordination number": {"bar": "missed, with an error in a change of 13% (15% among films), against a bar of 10% and 69% for predicting no change", "least_change_taken_as_resolved": "17%"}}}, "atoms_in_the_cell": {"In": 18, "O": 55, "Zn": 28}, "density_g_per_cm3": 6.285, "youngs_modulus_gpa": 103.02, "mean_coordination": 4.739, "mean_bond_length_angstrom": 2.073, "formation_energy_ev_per_atom": -1.641, "bulk_modulus_gpa": 109.654, "shear_modulus_gpa": 38.343, "failures": [], "structure_from_the_learned_potential": {"cubic_cell_side_angstrom": 10.834, "positions_angstrom": {"In": [[4.706, 10.789, 3.148], [7.318, 9.048, 8.584], [9.837, 9.121, 6.589], [10.225, 10.123, 3.517], [7.444, 0.679, 5.561], [0.997, 6.205, 7.247], [9.377, 6.518, 3.694], [2.817, 2.63, 0.487], [1.879, 7.99, 9.695], [7.23, 9.005, 3.048], [1.403, 7.123, 4.382], [2.205, 1.739, 3.551], [10.725, 1.709, 0.955], [5.183, 3.031, 2.918], [8.766, 4.252, 0.73], [6.85, 6.881, 6.198], [2.183, 9.933, 6.245], [7.846, 1.224, 9.142]], "O": [[0.553, 1.49, 7.895], [8.383, 10.604, 7.45], [8.496, 9.805, 4.76], [0.752, 9.294, 8.003], [6.633, 4.143, 3.955], [6.052, 1.975, 6.391], [8.459, 7.708, 7.392], [3.184, 2.788, 7.193], [0.855, 2.627, 4.838], [3.288, 0.408, 4.781], [0.236, 6.526, 9.176], [6.292, 7.685, 1.643], [9.398, 6.228, 1.552], [6.194, 10.663, 9.183], [8.697, 10.147, 2.004], [10.7, 8.105, 3.174], [0.795, 0.354, 2.471], [4.272, 6.252, 3.312], [4.215, 4.099, 1.281], [8.941, 2.136, 5.353], [7.441, 7.074, 4.157], [8.545, 2.919, 8.301], [1.557, 0.799, 10.652], [9.659, 4.578, 4.222], [0.089, 4.276, 7.22], [10.635, 7.256, 5.784], [2.763, 6.921, 8.127], [6.864, 2.199, 0.043], [2.021, 5.411, 5.568], [5.148, 5.577, 6.221], [3.696, 9.01, 10.165], [2.013, 6.434, 0.403], [8.402, 8.287, 10.192], [3.798, 1.512, 2.084], [10.477, 3.562, 10.596], [6.888, 4.943, 1.34], [0.276, 10.448, 5.453], [7.708, 4.983, 6.64], [0.57, 8.875, 0.37], [1.317, 2.998, 1.995], [3.42, 9.244, 2.229], [5.917, 10.471, 1.344], [6.503, 1.302, 3.482], [5.443, 4.774, 9.052], [2.21, 3.732, 9.624], [3.458, 10.831, 7.553], [8.152, 5.497, 9.884], [8.966, 2.458, 1.982], [4.108, 1.89, 9.82], [5.614, 9.294, 4.294], [5.671, 8.014, 7.739], [2.804, 8.295, 5.208], [1.304, 5.779, 2.839], [3.739, 3.227, 4.391], [9.561, 0.491, 10.286]], "Zn": [[0.574, 4.101, 3.485], [6.228, 3.846, 5.89], [2.519, 1.438, 8.599], [8.333, 3.134, 3.718], [0.39, 7.094, 1.393], [4.134, 8.123, 3.812], [9.532, 9.513, 0.326], [7.492, 1.029, 1.689], [7.625, 6.814, 0.525], [3.081, 5.65, 1.824], [5.329, 0.778, 10.723], [3.946, 3.657, 8.708], [0.309, 10.824, 9.16], [10.645, 1.471, 6.067], [5.775, 4.022, 0.03], [4.843, 8.773, 0.856], [7.332, 4.43, 8.492], [4.203, 1.552, 6.112], [1.975, 10.094, 1.167], [4.516, 9.591, 8.525], [10.496, 3.062, 8.706], [4.541, 6.328, 7.975], [9.228, 6.82, 9.026], [6.192, 5.922, 2.904], [3.808, 5.118, 4.893], [1.024, 5.041, 10.268], [9.31, 4.011, 6.178], [1.738, 3.564, 6.284]]}}, "structure_relaxed_by_dft": {"cubic_cell_side_angstrom": 10.807, "positions_angstrom": {"In": [[4.698, 10.768, 3.141], [7.299, 9.025, 8.555], [9.803, 9.099, 6.556], [10.212, 10.106, 3.5], [7.414, 0.662, 5.538], [0.976, 6.187, 7.216], [9.372, 6.509, 3.727], [2.808, 2.634, 0.474], [1.855, 7.975, 9.655], [7.216, 8.981, 3.028], [1.428, 7.112, 4.352], [2.206, 1.736, 3.527], [10.703, 1.7, 0.946], [5.192, 3.043, 2.886], [8.744, 4.238, 0.751], [6.824, 6.86, 6.176], [2.178, 9.917, 6.225], [7.824, 1.226, 9.098]], "O": [[0.562, 1.477, 7.864], [8.363, 10.576, 7.428], [8.481, 9.776, 4.743], [0.743, 9.255, 7.974], [6.611, 4.132, 3.977], [6.042, 1.952, 6.402], [8.434, 7.683, 7.366], [3.182, 2.789, 7.165], [0.857, 2.605, 4.818], [3.274, 0.396, 4.759], [0.226, 6.509, 9.15], [6.26, 7.645, 1.644], [9.352, 6.207, 1.573], [6.177, 10.636, 9.171], [8.681, 10.129, 1.997], [10.688, 8.095, 3.154], [0.809, 0.354, 2.448], [4.254, 6.234, 3.314], [4.191, 4.101, 1.275], [8.909, 2.108, 5.336], [7.421, 7.064, 4.143], [8.536, 2.916, 8.261], [1.566, 0.809, 10.6], [9.628, 4.562, 4.23], [0.085, 4.265, 7.204], [10.605, 7.242, 5.742], [2.739, 6.906, 8.096], [6.867, 2.191, 0.041], [2.003, 5.394, 5.54], [5.125, 5.561, 6.211], [3.656, 9.014, 10.156], [2.009, 6.44, 0.393], [8.368, 8.265, 10.168], [3.805, 1.509, 2.056], [10.445, 3.554, 10.578], [6.855, 4.856, 1.382], [0.282, 10.418, 5.431], [7.686, 4.979, 6.631], [0.567, 8.871, 0.349], [1.319, 2.996, 1.979], [3.414, 9.215, 2.247], [5.915, 10.419, 1.352], [6.49, 1.307, 3.465], [5.429, 4.786, 9.032], [2.193, 3.728, 9.581], [3.448, 0.008, 7.531], [8.118, 5.477, 9.885], [8.966, 2.444, 1.989], [4.126, 1.916, 9.798], [5.626, 9.294, 4.312], [5.646, 8.006, 7.718], [2.817, 8.264, 5.224], [1.289, 5.761, 2.82], [3.748, 3.188, 4.371], [9.533, 0.5, 10.255]], "Zn": [[0.562, 4.085, 3.479], [6.202, 3.827, 5.898], [2.518, 1.441, 8.586], [8.308, 3.123, 3.715], [0.375, 7.086, 1.392], [4.157, 8.099, 3.839], [9.501, 9.491, 0.318], [7.497, 1.026, 1.673], [7.591, 6.792, 0.528], [3.07, 5.654, 1.814], [5.321, 0.776, 10.709], [3.94, 3.665, 8.669], [0.304, 10.789, 9.129], [10.615, 1.462, 6.047], [5.747, 4.016, 0.021], [4.814, 8.734, 0.856], [7.316, 4.42, 8.477], [4.191, 1.559, 6.077], [1.993, 10.062, 1.145], [4.498, 9.579, 8.511], [10.493, 3.056, 8.691], [4.518, 6.325, 7.957], [9.193, 6.796, 9.007], [6.185, 5.903, 2.913], [3.792, 5.08, 4.886], [1.006, 5.034, 10.258], [9.268, 3.971, 6.181], [1.724, 3.551, 6.27]]}}, "run_times": ["melt and quench on the learned potential PET-MAD-S 1.6 (with VASP's single points, to correct its pressure), 6 runs (101 atoms): 2,913 to 5,319 s each on 16 vCPUs (AMD EPYC, Intel Xeon).", "r²SCAN+rVV10 relaxation in VASP, 6 runs (101 atoms): 875 to 11,194 s each on 16 vCPUs (AMD EPYC, Intel Xeon).", "r²SCAN response to a field in VASP, 4 runs (101 atoms): 1,867 to 4,570 s each on 16 vCPUs (AMD EPYC, Intel Xeon).", "r²SCAN+rVV10 force constants in VASP, 4 runs (101 atoms): 2,103 to 3,224 s each on 16 vCPUs (AMD EPYC, Intel Xeon).", "r²SCAN+rVV10 elastic constants in VASP, 6 runs (101 atoms): 2,431 to 4,163 s each on 16 vCPUs (AMD EPYC, Intel Xeon).", "HSE06 levels in VASP, 4 runs (101 atoms): 292 to 536 s each on 16 vCPUs (AMD EPYC, Intel Xeon).", "r²SCAN optical spectrum in VASP, 4 runs (101 atoms): 1,558 to 3,444 s each on 16 vCPUs (AMD EPYC, Intel Xeon).", "r²SCAN response to a field in VASP (again, by damped steps, as the Born charges had missed their sum rule) (101 atoms): 7,189 s on 16 vCPUs (Intel Xeon)."]}